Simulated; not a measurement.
{"material": "amorphous Si₀.₆Al₀.₄O₁.₈ on GaN", "family": "amorphous insulators on GaN and silicon carbide", "design": {"channel": "GaN", "host": "Si", "guest": "Al", "share": 0.4, "nitrogen": 0}, "what": "one cell of amorphous Si₀.₆Al₀.₄O₁.₈", "formula": "Al16O72Si24", "method": "Quenched from the melt with the learned potential PET-MAD, which also gave the vibrations, and relaxed with its cell in r²SCAN (our DFT code). The gap with vibrations is from one snapshot, so its difference from the gap at rest is noisy. A gap is at Γ. It passes over one filled level for every 20 anions, and up to as many empty ones that are spread over fewer than ten atoms. The optical permittivity is from r²SCAN in VASP.", "check_against_measurements": {"summary": "Barriers for holes were compared with 18 photoemission values from three groups, mostly of simple oxides on GaN. A change of insulator within one group's values was 0.63 eV off, against 1.03 eV for predicting no change, but among the metal oxides alone it was hardly better than predicting no change. Barriers for electrons failed the same check (1.6 eV off, no better than no change), and oxynitrides, the interface's own dipole and the other properties are unchecked.", "properties": {"barrier for holes": {"bar": "missed, with an error in a change of 0.63 eV, where 0.5 was allowed and predicting no change gives 1.03", "least_change_taken_as_resolved": "0.65 eV"}}, "failed": {"barrier for electrons": "an error in a change of 1.63 eV, against a bar of 0.50 and 1.60 for predicting no change"}}, "caveats": ["The hybrid's gaps of these glasses can miss those of real films by about 2 eV either way. Silica's is 9.9 eV against a measured 8.9 (Afanas'ev and Stesmans, 2000), and MgO's barriers on GaN are 2.3 eV for holes and 0.1 for electrons, against a measured 1.2 and 2.8 (Supardan and colleagues, 2019)."], "caution": "Some of these results are doubtful; see the notes after them.", "quench_ps": 13.8, "partly_crystallised": false, "density_g_cm3": 2.461, "optical_permittivity_zz": 2.32, "gap_ev": {"r2scan": 5.278, "hse06": 6.39, "dielectric_dependent_pbe0": 9.02, "dielectric_dependent_pbe0_with_vibrations": 8.722}, "cations": {"Al": {"anions_around": 4.312, "median_bond_angstrom": 1.797}, "Si": {"anions_around": 4.042, "median_bond_angstrom": 1.615}}, "largest_force_left_ev_angstrom": 0.023, "structure_from_learned_potential": {"lattice_angstrom": [[11.506, 0.0, 0.0], [0.0, 11.506, 0.0], [0.0, 0.0, 11.506]], "sites_fractional": [["O", 0.0064, 0.6009, 0.8446], ["O", 0.9837, 0.0856, 0.4961], ["O", 0.1062, 0.806, 0.8287], ["Si", 0.1293, 0.5725, 0.3711], ["Al", 0.1432, 0.9661, 0.793], ["O", 0.1833, 0.4505, 0.7968], ["O", 0.8516, 0.9043, 0.1787], ["Si", 0.3912, 0.7771, 0.1932], ["Al", 0.2608, 0.4212, 0.9347], ["O", 0.2172, 0.2728, 0.6456], ["Al", 0.8938, 0.3261, 0.6819], ["O", 0.461, 0.6667, 0.2468], ["O", 0.2417, 0.5387, 0.0232], ["Al", 0.4853, 0.1027, 0.6791], ["Al", 0.987, 0.1663, 0.371], ["Al", 0.6118, 0.3369, 0.0183], ["Si", 0.7171, 0.9465, 0.7132], ["O", 0.3496, 0.8602, 0.2971], ["Si", 0.7489, 0.6703, 0.6747], ["O", 0.6283, 0.7934, 0.9428], ["O", 0.652, 0.5854, 0.6165], ["O", 0.2196, 0.9226, 0.4653], ["Si", 0.2594, 0.9754, 0.588], ["Si", 0.164, 0.2574, 0.1194], ["O", 0.4292, 0.1427, 0.8272], ["O", 0.1413, 0.6223, 0.6627], ["O", 0.2364, 0.0314, 0.8861], ["Al", 0.9652, 0.3988, 0.2702], ["O", 0.4402, 0.9325, 0.9118], ["O", 0.4791, 0.8454, 0.1131], ["O", 0.8963, 0.8003, 0.9109], ["O", 0.7278, 0.0844, 0.2446], ["O", 0.8853, 0.2887, 0.355], ["O", 0.6327, 0.654, 0.4037], ["O", 0.7179, 0.4527, 0.0047], ["Si", 0.8338, 0.0403, 0.1663], ["Si", 0.022, 0.7256, 0.9113], ["O", 0.3786, 0.1132, 0.0487], ["O", 0.8331, 0.0785, 0.0279], ["O", 0.2897, 0.2684, 0.1991], ["O", 0.282, 0.7401, 0.1156], ["Al", 0.7167, 0.4604, 0.847], ["O", 0.1397, 0.9375, 0.2461], ["O", 0.0574, 0.6754, 0.4377], ["O", 0.1268, 0.2219, 0.4199], ["O", 0.6139, 0.0043, 0.0368], ["Si", 0.3675, 0.0526, 0.9219], ["Si", 0.2538, 0.9548, 0.3321], ["O", 0.3008, 0.0844, 0.3328], ["O", 0.1457, 0.602, 0.2321], ["Si", 0.2776, 0.3767, 0.7087], ["O", 0.5024, 0.1776, 0.2327], ["O", 0.8699, 0.4757, 0.1874], ["O", 0.5917, 0.0013, 0.7011], ["O", 0.4923, 0.4969, 0.4673], ["Al", 0.7587, 0.7226, 0.9329], ["Al", 0.6961, 0.0875, 0.9468], ["O", 0.3385, 0.4644, 0.621], ["Al", 0.1063, 0.1917, 0.5795], ["O", 0.6617, 0.2461, 0.3788], ["O", 0.6689, 0.7745, 0.2308], ["Si", 0.0731, 0.0123, 0.148], ["O", 0.8096, 0.9946, 0.6242], ["O", 0.3636, 0.3535, 0.8251], ["O", 0.7655, 0.9895, 0.846], ["O", 0.8689, 0.797, 0.4098], ["O", 0.9923, 0.0019, 0.7936], ["O", 0.5701, 0.4059, 0.8594], ["O", 0.8102, 0.3605, 0.7987], ["O", 0.4617, 0.328, 0.0569], ["Si", 0.186, 0.6395, 0.1027], ["Si", 0.5082, 0.2804, 0.8172], ["Si", 0.6417, 0.1992, 0.248], ["Si", 0.6235, 0.5407, 0.4846], ["O", 0.6824, 0.2766, 0.1403], ["O", 0.9622, 0.085, 0.2281], ["Al", 0.9119, 0.9657, 0.9214], ["Si", 0.7659, 0.318, 0.4403], ["O", 0.9852, 0.203, 0.6773], ["Al", 0.2687, 0.2285, 0.3575], ["O", 0.3448, 0.3337, 0.4268], ["Al", 0.1323, 0.7683, 0.676], ["O", 0.0223, 0.9556, 0.033], ["O", 0.8034, 0.6501, 0.0557], ["O", 0.0182, 0.8293, 0.5961], ["Al", 0.9459, 0.0516, 0.6432], ["Si", 0.5444, 0.8895, 0.9995], ["O", 0.7507, 0.6137, 0.8115], ["Si", 0.0709, 0.5298, 0.7387], ["O", 0.5288, 0.2505, 0.6818], ["O", 0.0745, 0.6991, 0.0374], ["O", 0.26, 0.5497, 0.424], ["O", 0.7151, 0.8033, 0.7055], ["O", 0.6501, 0.5478, 0.1967], ["O", 0.8658, 0.6641, 0.5957], ["O", 0.1513, 0.1197, 0.1123], ["Si", 0.9522, 0.7414, 0.5074], ["O", 0.0611, 0.31, 0.1937], ["O", 0.0464, 0.462, 0.3774], ["O", 0.8019, 0.2869, 0.5674], ["Si", 0.766, 0.5308, 0.1159], ["Si", 0.3565, 0.4609, 0.4799], ["Al", 0.799, 0.8156, 0.2831], ["O", 0.2449, 0.8719, 0.6851], ["O", 0.1918, 0.3056, 0.9948], ["O", 0.3775, 0.046, 0.5919], ["Si", 0.4134, 0.2198, 0.1321], ["O", 0.1526, 0.0533, 0.6446], ["O", 0.6178, 0.2148, 0.9127], ["O", 0.9934, 0.4421, 0.6682], ["O", 0.7231, 0.4526, 0.4377], ["Si", 0.6, 0.6596, 0.2669]]}, "structure_after_r2scan": {"lattice_angstrom": [[11.402, 0.304, -0.158], [0.304, 11.81, -0.286], [-0.158, -0.286, 11.328]], "sites_fractional": [["O", 0.0098, 0.6062, 0.8449], ["O", 0.9727, 0.0983, 0.4951], ["O", 0.1091, 0.8041, 0.8363], ["Si", 0.1433, 0.5658, 0.3672], ["Al", 0.1381, 0.9597, 0.7956], ["O", 0.1914, 0.4451, 0.8073], ["O", 0.8385, 0.912, 0.1871], ["Si", 0.3933, 0.7826, 0.1822], ["Al", 0.2828, 0.407, 0.954], ["O", 0.2176, 0.2628, 0.6482], ["Al", 0.9004, 0.3355, 0.6905], ["O", 0.4643, 0.6701, 0.2258], ["O", 0.2521, 0.5326, 0.0327], ["Al", 0.4803, 0.0908, 0.6684], ["Al", 0.9836, 0.1708, 0.3696], ["Al", 0.6, 0.3523, 0.0134], ["Si", 0.7208, 0.9423, 0.702], ["O", 0.3558, 0.8584, 0.2977], ["Si", 0.7524, 0.6685, 0.6785], ["O", 0.6326, 0.7986, 0.946], ["O", 0.6505, 0.5882, 0.6246], ["O", 0.2103, 0.9203, 0.4576], ["Si", 0.2471, 0.9659, 0.5877], ["Si", 0.1579, 0.247, 0.1091], ["O", 0.4325, 0.1319, 0.8172], ["O", 0.1523, 0.6129, 0.6731], ["O", 0.2348, 0.0353, 0.8788], ["Al", 0.9685, 0.394, 0.2609], ["O", 0.4411, 0.9341, 0.9045], ["O", 0.475, 0.8565, 0.1098], ["O", 0.8952, 0.8007, 0.9144], ["O", 0.73, 0.1097, 0.2423], ["O", 0.8891, 0.3008, 0.354], ["O", 0.5998, 0.6583, 0.4184], ["O", 0.698, 0.4714, 0.0068], ["Si", 0.8308, 0.0441, 0.1681], ["Si", 0.0259, 0.7283, 0.9154], ["O", 0.3824, 0.125, 0.0382], ["O", 0.8274, 0.0752, 0.0279], ["O", 0.28, 0.2622, 0.2], ["O", 0.2835, 0.7443, 0.1018], ["Al", 0.7098, 0.4692, 0.8476], ["O", 0.1462, 0.941, 0.2375], ["O", 0.057, 0.652, 0.4447], ["O", 0.1248, 0.216, 0.4218], ["O", 0.6099, 0.0089, 0.0388], ["Si", 0.3681, 0.0555, 0.9114], ["Si", 0.2573, 0.9549, 0.3311], ["O", 0.3041, 0.0796, 0.3362], ["O", 0.1662, 0.6189, 0.2403], ["Si", 0.2773, 0.3656, 0.7136], ["O", 0.5018, 0.1978, 0.228], ["O", 0.8757, 0.4733, 0.1761], ["O", 0.5913, 0.9892, 0.6754], ["O", 0.4987, 0.4793, 0.4802], ["Al", 0.764, 0.7246, 0.9402], ["Al", 0.6868, 0.0856, 0.948], ["O", 0.3403, 0.4456, 0.6288], ["Al", 0.1018, 0.1881, 0.5832], ["O", 0.6623, 0.2729, 0.3784], ["O", 0.6607, 0.7825, 0.2545], ["Si", 0.0754, 0.0141, 0.1418], ["O", 0.816, 0.9904, 0.6214], ["O", 0.37, 0.3372, 0.8274], ["O", 0.7573, 0.9892, 0.8413], ["O", 0.8706, 0.782, 0.4083], ["O", 0.9868, 0.001, 0.7953], ["O", 0.5706, 0.3986, 0.8511], ["O", 0.8165, 0.3745, 0.8083], ["O", 0.4394, 0.342, 0.0521], ["Si", 0.1955, 0.6415, 0.1052], ["Si", 0.5113, 0.2713, 0.8092], ["Si", 0.6405, 0.2227, 0.2456], ["Si", 0.6181, 0.5446, 0.4893], ["O", 0.6708, 0.2982, 0.1388], ["O", 0.9631, 0.0845, 0.2257], ["Al", 0.9056, 0.9634, 0.918], ["Si", 0.7711, 0.3379, 0.4399], ["O", 0.984, 0.2058, 0.6875], ["Al", 0.2667, 0.222, 0.3599], ["O", 0.3483, 0.3237, 0.4266], ["Al", 0.136, 0.7564, 0.6822], ["O", 0.0179, 0.9498, 0.031], ["O", 0.8034, 0.6559, 0.0671], ["O", 0.0165, 0.8116, 0.6017], ["Al", 0.9451, 0.0594, 0.6447], ["Si", 0.5438, 0.8955, 0.9997], ["O", 0.7527, 0.6174, 0.8166], ["Si", 0.081, 0.5268, 0.7454], ["O", 0.5287, 0.2321, 0.6729], ["O", 0.0758, 0.6973, 0.0434], ["O", 0.2717, 0.5421, 0.4316], ["O", 0.7243, 0.8028, 0.702], ["O", 0.6641, 0.5594, 0.2146], ["O", 0.8662, 0.6528, 0.5949], ["O", 0.1519, 0.1117, 0.0983], ["Si", 0.9512, 0.7252, 0.5103], ["O", 0.0448, 0.291, 0.1773], ["O", 0.0758, 0.4518, 0.3484], ["O", 0.8062, 0.3084, 0.5694], ["Si", 0.7664, 0.5392, 0.119], ["Si", 0.3628, 0.4467, 0.4873], ["Al", 0.7985, 0.8185, 0.2842], ["O", 0.236, 0.8668, 0.6836], ["O", 0.194, 0.3022, 0.9929], ["O", 0.3638, 0.0323, 0.5925], ["Si", 0.4064, 0.2313, 0.1269], ["O", 0.1377, 0.0469, 0.6433], ["O", 0.61, 0.2157, 0.9159], ["O", 0.0025, 0.4402, 0.6723], ["O", 0.7308, 0.4714, 0.4357], ["Si", 0.5972, 0.6689, 0.2773]]}, "notes_on_the_results": {"known_limit": "Against 12 measured cases on GaN and SiC, ten of this method's conduction edges were within about 0.8 eV, as often high as low. MgO's was about 3 eV too low, and that of an oxide of Al and Ti 1.5 eV too high. So a change in the barrier for electrons between insulators was no better than predicting none. "}, "run_times": ["r²SCAN and HSE06 on the channel's crystal in our DFT code (4 atoms): 11 s on 16 vCPUs (Intel Xeon).", "melt, quench and vibrations of the glass with PET-MAD, 6 runs (112 atoms): 2,626 to 3,510 s each on 4 vCPUs (AMD EPYC).", "r²SCAN relaxation of the glass in our DFT code, 6 runs (112 atoms): 91 to 248 s each on 16 vCPUs (AMD EPYC, Intel Xeon).", "levels of the glass in our DFT code, once with HSE06 and twice with dielectric-dependent PBE0, 6 runs (112 atoms): 170 to 353 s each on 16 vCPUs (AMD EPYC, Intel Xeon).", "melt and quench of the insulator on the channel with PET-MAD, 10 runs (303 atoms): 1,277 to 1,824 s each on 16 vCPUs (AMD EPYC).", "r²SCAN relaxation of the stack in our DFT code, 10 runs (393 atoms): 343 to 1,706 s each on 16 vCPUs (AMD EPYC, Intel Xeon)."]}